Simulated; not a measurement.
{"formula": "Ca5SeS4", "space_group": "C2/m", "property": "point defect", "of": {"defect": "F on Se's site"}, "method": {"name": "HSE06 supercell at one k-point, with the atoms held where r²SCAN left them after a search in PBEsol, and corrected for its size", "program": "VASP 6.6.1, with our DFT code for the band gap and the permittivities, and pydefect 0.10.1 for the correction"}, "notes": ["Charges from +1 to −1 were calculated, in a supercell of 50 atoms whose images lie 10.0 Å apart. There, at one mean-value k-point, away from Γ, VASP relaxed eleven defect structures with PBEsol, and then, with r²SCAN, the best at each charge that the defect held. A relaxation stops, often at its first step in the second functional, once it is predicted to gain under 4 meV more in the first or 8 meV in the second, and that gain is counted. One that runs out of steps may have up to 50 meV left. The size correction (after Kumagai and Oba) uses a static permittivity of 10.9 to 11.0 by axis.", "Only the nearest neighbours are listed, so longer bonds may be left out.", "The remaining notes are on the crystal's structure and ground state.", "The gap in r²SCAN is typically 20 to 30% too narrow, by our tests."], "caution": "Some of these results are doubtful; see the notes after them.", "values": {"host_band_gap_eV": 3.23, "stable_charges": [1, 0], "transition_levels": [{"charges": "+1/0", "above_valence_band_eV": 3.18, "below_conduction_band_eV": 0.05, "kind": "shallow donor"}]}, "structure": {"cell": {"a": 13.471, "b": 4.06, "c": 9.952, "beta": 119.5}, "sites": [["Ca", "2a", 0, 0, 0], ["Ca", "4i", 0.2022, 0, 0.805], ["Ca", "4i", 0.3968, 0, 0.6038], ["Se", "2c", 0, 0, 0.5], ["S", "4i", 0.2004, 0, 0.298], ["S", "4i", 0.4006, 0, 0.0993]], "relaxed_in": "r²SCAN", "starting_structure": "a calculated one from the Alexandria database"}, "ground_state": {"method": "r²SCAN", "program": "our DFT code", "energy_above_hull_meV_per_atom": 6, "magnetic_order": "none"}, "notes_on_the_results": {"notes": ["VASP then ran HSE06 on two of the defect's structures and on the perfect cell, with the atoms held. Those are the states that were stable in r²SCAN or might become so, and the hybrid hasn't tested any other charge. The valence-band top is the perfect cell's highest level, moved by r²SCAN's step from its k-point to the true top, and the gap of 3.2 eV is HSE06's by our DFT code.", "As the Fermi level rises through the gap, the defect's charge goes from +1 to 0. (+1/0) is shallow: no deeper state of its electron was found, and a hydrogen-like model with a calculated band mass of 0.42 free-electron masses binds it by roughly 0.048 eV. No negative state was found to be stable in the gap.", "Counting from the valence-band top, the study from r²SCAN's energies, in the same gap, has (+1/0) shallow, about 0.048 eV from the conduction-band bottom by a hydrogen-like model.", "At a charge of +1, it has 3 Ca at 2.42 Å, where Se had 6 Ca at 2.92 Å (of which 3 Ca are now 3.53 to 3.58 Å away), and lies 0.8 Å off the site.", "In HSE06 some of the charge is in a band at a charge of 0, so that state is left out.", "At a charge of −1 the extra electrons spread widely from each of the search's usual starting structures that settled in PBEsol, whose conduction band lies too low. So four distorted starting structures were relaxed again at a k-point where that band lies 0.67 eV higher. None gave a settled structure with those electrons localised in the gap. A DX centre isn't ruled out.", "These further numbers aren't settled. A state at a charge of 0 isn't counted, since some of the charge is in a band. If it is counted, then by HSE06's own states, at +1 and 0, (+1/0) lies 0.07 eV inside the conduction band. The energy of so spread an electron depends on the cell. At its one k-point, the perfect crystal's lowest empty level lies 0.30 eV above the conduction-band bottom, and the electron gains up to 0.11 eV by exchange with itself.", "A shallow level's depth isn't the hybrid's own, since the model takes its mass and permittivity from the study in r²SCAN. HSE06 often makes so wide a gap too narrow, by a few tenths of an eV or, in the widest, by over 2 eV, so levels may lie further from one edge or both than is given, and one just inside the true gap may be missed."], "on_the_method": {"known_error": "Twenty donors' levels were 0.13 eV from measured ones on average, but the eight deeper than 0.1 eV were 0.3 off and the worst 1.2."}}, "run_times": {"this_property": ["Our DFT code, r²SCAN single point (10 atoms, 48 k-points): 5 s on 4 vCPUs (AMD EPYC).", "Our DFT code, HSE06 single point with band energies (10 atoms, 54 k-points, bands at 2 k-points): 95 s on 16 vCPUs (AMD EPYC).", "Our DFT code, r²SCAN single point with band energies (10 atoms, 108 k-points, bands at 4 k-points): 15 s on 4 vCPUs (AMD EPYC).", "Our DFT code, r²SCAN DFPT Γ-point phonons, permittivity and Born charges with their ground state (10 atoms, 48 k-points, further k-points of its own for the field's response): 38 s on 16 vCPUs (AMD EPYC).", "pydefect, finite-size charge corrections, 10 runs: 2 to 3 s each on 4 vCPUs, summing to 21 s.", "Its runs, timed or not, include those on the perfect crystal, and the semilocal search for the defect's structures."]}}